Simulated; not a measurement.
{"formula": "Zr7Zn", "space_group": "Fm-3m", "property": "electric field gradients and quadrupole couplings", "method": {"name": "r²SCAN", "program": "dft", "known_error": "In our tests on 74 crystals, 83 quadrupole couplings of various elements lay typically 10% from the measured ones, and within 25% four times in five, though small ones can be far off."}, "notes": ["The gradients are for atoms at rest. Vzz is the tensor's principal value of largest size. A coupling is the size of eQVzz/h, for the isotope's tabulated quadrupole moment Q (Stone, IAEA, INDC(NDS)-0833, 2021). A site's number counts its element's sites in the structure's order."], "caution": "The crystal's structure or ground state is in some doubt; see the notes after the results.", "structure": {"cell": {"a": 8.92}, "sites": [["Zr", "4a", 0, 0, 0], ["Zr", "24d", 0, 0.25, 0.25], ["Zn", "4b", 0.5, 0.5, 0.5]], "relaxed_in": "r²SCAN", "starting_structure": "a calculated one from the Alexandria database"}, "values": {"sites": {"Zr1": {"Vzz_1e21_V_per_m2": 0.0}, "Zr2": {"Vzz_1e21_V_per_m2": -2.17, "asymmetry": 0.52, "Vzz_axis": "along ⟨110⟩ (towards a neighbouring Zr)", "isotope": "91Zr", "quadrupole_coupling_size_MHz": 9.22, "highest_NQR_line_MHz": 2.64}, "Zn": {"Vzz_1e21_V_per_m2": 0.0}}}, "ground_state": {"method": "r²SCAN", "program": "dft", "energy_above_hull_meV_per_atom": 136, "magnetic_order": "none"}, "notes_on_the_results": {"notes": ["The remaining notes are on the crystal's structure and ground state.", "Another structure of this formula, one from Alexandria in space group P4/mmm, lies 68 meV per atom below the crystal."]}, "run_times": {"this_property": ["r²SCAN single point with electric field gradients, 2 runs (8 atoms): 23 s (10×10×10 k-mesh) and 32 s (13×13×13 k-mesh) on 4 vCPUs (Intel Xeon)."]}}